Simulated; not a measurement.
{"formula": "Ti3CSe", "space_group": "Cmcm", "property": "optical response and colour of a metal", "method": {"name": "r²SCAN", "program": "dft", "known_error": "In our tests on 21 metals, its reflectance near 633 nm missed the measured one by 4 percentage points in the median, but by 19 to 28 in copper, TiN and AuAl₂, and in an earlier test by 38 in VN."}, "notes": ["The spectrum is that of independent particles, without local fields or spin–orbit coupling. The free electrons' damping isn't calculated, but taken as 0.1 eV. The transitions between bands are smeared by 0.1 eV, and their lifetimes, which would smooth peaks and dips, are left out.", "A reflectance is a flat surface's at normal incidence, and the colour is that of its mirror reflection in daylight. They and ε are means over polarisations. The film is free-standing and has that mean ε, and the sunlight is AM1.5G. The sphere is far smaller than the wavelength, and a value for a range is a mean over photon energy.", "The lowest plasmon is taken as the first energy at which ε₁ rises through zero with an ε₂ under 2, or under 5 if that zero is sharp. The strongest peak of energy loss can lie far higher. Over 8 eV ε₁ often grazes zero, so the plasmon can be many eV wide, and another zero could have counted. Its energy hasn't been tested against measurement."], "structure": {"cell": {"a": 3.244, "b": 10.604, "c": 8.025}, "sites": [["Ti", "4c", 0, 0.0546, 0.25], ["Ti", "8f", 0, 0.3732, 0.0552], ["C", "4a", 0, 0, 0], ["Se", "4c", 0, 0.7418, 0.25]], "relaxed_in": "r²SCAN", "starting_structure": "a calculated one from the Alexandria database"}, "values": {"unscreened_plasma_energy_of_free_electrons_eV": 2.47, "least_unscreened_plasma_energy_over_polarisations_eV": 1.99, "polarisation_of_plasmon_and_onset": "along c", "lowest_plasmon_eV": 20.53, "interband_onset_eV": null, "reflectance_percent": {"450 nm": 44, "550 nm": 50, "633 nm": 55, "650 nm": 55}, "permittivity_at_633_nm": {"ε1": -2.1, "ε2": 18}, "interband_ε2": {"0.5 eV": 72, "0.75 eV": 65, "1 eV": 47, "1.25 eV": 32, "1.5 eV": 25, "2 eV": 18, "3 eV": 12, "5 eV": 9.7}, "plasmonic_quality_−ε1/ε2_at_633_nm": 0.11, "colour_CIELAB": {"L*": 76, "a*": 3, "b*": 6, "C*": 7}, "sunlight_absorbed_by_an_opaque_piece_percent": 43, "daylight_through_a_10_nm_film_percent": 30, "width_of_hyperbolic_range_eV": 0.0, "absorption_of_a_small_sphere_in_water_um2_per_um3": {"400 to 700 nm": 18, "700 to 1350 nm": 5.2}, "mean_interband_ε2_from_800_to_2500_nm": 46}, "ground_state": {"method": "r²SCAN", "program": "dft", "energy_above_hull_meV_per_atom": 0, "magnetic_order": "none"}, "notes_on_the_results": {"notes": ["The free electrons' plasma energy is 2.47 eV (2.6 along a, 2.0 along b and 2.7 along c). The plasmon is given for light polarised along c, where the crystal conducts best. That polarisation's ε₁ first rises through zero at 0.30 eV, but with an ε₂ of 92 that is too damped to count as a plasmon. The lowest zero that is sharp, or has little loss, is the plasmon at 20.53 eV.", "Up to 8 eV, the mean ε₂ of the transitions between bands has a local peak of 10 at 5.7 eV. For light polarised along c, the ε₂ of the transitions between bands is already over 1 at 0.3 eV, the lowest energy that is looked at, so no onset is given. A clear window, in which it stays under 1 just above the plasmon, is looked for only where the plasmon lies under 5 eV.", "At 633 nm, depending on the polarisation, it reflects 55% along a, 53% along b and 56% along c, a contrast of 3 points.", "The absorption of a small sphere of it in water has no strong, clear peak between 0.5 and 5 eV, but rises to 46 μm² per μm³ by 5 eV. The sphere's plasmon needs ε₁ near −3.5 and a small ε₂.", "From 4.48 eV to 5.40 eV, ε₁ is negative for one polarisation and positive for another, and that is the widest of several such stretches. But to count as hyperbolic it has to be larger in size than ε₂ in both, and no such range is 0.05 eV wide. Within that stretch it comes nearest at 5.12 eV, where ε is 3.4 + 8.7i along a, −0.27 + 7.8i along b and −2.8 + 9.1i along c."]}, "run_times": {"this_property": ["r²SCAN single point with independent-particle optics (10 atoms, 432 k-points, 216-point k-mesh for the optics, 131 bands, k·p interpolation between the k-points): 94 s on 4 vCPUs (AMD EPYC)."]}}